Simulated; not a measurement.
{"formula": "BaCl2·H2O", "space_group": "Pnma", "property": "point defect", "of": {"defect": "Cl vacancy", "site": ["Cl", "4c", 0.3967, 0.25, 0.377]}, "method": {"name": "r²SCAN supercell at one k-point, searched from several starting structures in PBEsol, corrected for its size, and set against HSE06's band edges", "program": "VASP 6.6.1, with our DFT code for the band edges and the permittivity, and pydefect 0.10.1 for the correction", "known_error": "Seven anion vacancies' levels were 0.6 eV from measured ones on average; formation energies were 0.5 eV off for Schottky and Frenkel pairs, nearly all in halides, and a like calculation of neutral oxygen vacancies was 0.8 eV off."}, "notes": ["The remaining notes are on the crystal's structure and ground state.", "The gap in r²SCAN is typically 20 to 30% too narrow, by our tests."], "caution": "Some of these results are doubtful; see the notes after them.", "values": {"host_band_gap_eV": 6.62, "stable_charges": [1, 0, -1], "transition_levels": [{"charges": "+1/0", "above_valence_band_eV": 5.19, "below_conduction_band_eV": 1.42}, {"charges": "0/-1", "above_valence_band_eV": 5.94, "below_conduction_band_eV": 0.68}], "formation_energy_with_fermi_level_at_valence_band_top_eV": {"+1": -2.12, "0": 3.07, "-1": 9.01}, "formation_energy_with_fermi_level_in_mid_gap_eV": 1.19, "growth_for_these_energies": {"favours_the_defect": "most", "chemical_potentials_from_elements_at_0_K_eV": {"Cl": -1.82}, "in_equilibrium_with": ["H₂ gas at 1000 K and 1 bar", "solid BaCl₂ from the Materials Project", "solid BaCl₂·2H₂O from the Materials Project", "solid Ba(OH)Cl·2H₂O from the Materials Project"]}, "opposite_growth": {"chemical_potentials_from_elements_at_0_K_eV": {"Cl": -1.2}, "in_equilibrium_with": ["Cl₂ gas at 1000 K and 1 bar"], "adds_to_formation_energy_eV": 0.62}, "unpaired_electrons": {"+1": 0, "0": 1, "-1": 0}, "capture_of_a_carrier": {"charge_before": 0, "captures": "hole", "zero_phonon_line_eV": 5.19, "relaxation_energy_eV": 0.94, "mean_phonon_energy_meV": 41, "huang_rhys_factor": 23.1, "classical_barrier_to_nonradiative_capture_eV": 4.77, "emission_peak_if_radiative_eV": 4.25, "emission_width_at_300_K_eV": 0.57}}, "structure": {"cell": {"a": 11, "b": 4.515, "c": 9.124}, "sites": [["Ba", "4c", 0.1916, 0.25, 0.1013], ["O", "4c", 0.1535, 0.25, 0.5912], ["H", "4c", 0.0824, 0.25, 0.6551], ["H", "4c", 0.1185, 0.25, 0.494], ["Cl", "4c", 0.3783, 0.25, 0.8297], ["Cl", "4c", 0.3967, 0.25, 0.377]], "relaxed_in": "r²SCAN", "starting_structure": "a calculated one from the Materials Project"}, "ground_state": {"method": "r²SCAN", "program": "our DFT code", "energy_above_hull_meV_per_atom": 1, "magnetic_order": "none"}, "notes_on_the_results": {"notes": ["Charges from +1 to −1 were calculated, in a supercell of 72 atoms whose images lie 10.2 Å apart. There, at one mean-value k-point, away from Γ, VASP relaxed eight defect structures with PBEsol, and then, with r²SCAN, the best at each charge that the defect held. A relaxation stops, often at its first step in the second functional, once it is predicted to gain under 4 meV more in the first or 8 meV in the second, and that gain is counted. One that runs out of steps may have up to 50 meV left. The size correction (after Kumagai and Oba) uses a static permittivity of 7.0 to 11.5 by axis. Of two sites it is on the one that is lowest at a charge of +1, by 0.07 eV in PBEsol. Its other charges were started only there, and on another site its levels may differ.", "Aligned by the mean electrostatic potential, HSE06's valence-band top lies 0.56 eV below r²SCAN's, and its conduction-band bottom 0.16 eV above r²SCAN's, whose gap is 5.89 eV with the supercell's settings. Unless it is said below, a deep level stays put while those edges move, so its depth changes by that edge's shift.", "At a charge of +1, its 3 nearest H (at first 3.04 to 3.24 Å away) move by under 0.05 Å on average, its 4 nearest Ba (at first 3.20 to 3.38 Å away) move by 0.1 to 0.4 Å outwards, and its 3 nearest O (at first 3.31 to 3.49 Å away) move about 0.05 Å inwards. At a charge of 0, with one unpaired electron and 74% of the atoms' spin on four Ba, its 3 nearest H (at first 3.04 to 3.24 Å away) move by under 0.05 Å on average, its 4 nearest Ba (at first 3.20 to 3.38 Å away) move about 0.05 Å outwards, and its 3 nearest O (at first 3.31 to 3.49 Å away) move by under 0.05 Å on average. At a charge of −1, one H atom nearby moves 1.2 Å towards the site, and then has 1 O at 1.01 Å, while 3 other H atoms move 1.0 to 1.1 Å towards the site.", "These energies put the crystal 1 meV per atom above its competing phases of other formulas, which is within the functional's error, so it is taken as level with them, which narrows the chemical potentials' range or fixes them.", "At a charge of 0 the defect can capture a hole from the valence-band top, which frees 5.19 eV. The atoms then move, by 6.2 amu^½ Å in mass-weighted distance, and give 0.94 eV to phonons, so the emission peaks at 4.25 eV. Of that relaxation, 0.43 eV is the correction for the cell's size, mostly for the ions' polarisation beyond it. The motion and its forces are only those within the cell. By the forces that set off that motion, the phonons' mean energy is 41 meV, and so the Huang–Rhys factor is 23. That makes the band 0.46 eV wide at half its height in the cold, and 0.57 eV at 300 K. The two states' parabolas cross 4.8 eV up, which is the classical barrier to capture without light. Any error in HSE06's gap passes into these energies. Stiff modes rule the phonons' mean energy, so the Huang–Rhys factor is a lower bound. The hole is taken from its band's edge, though by this method it first traps itself in this crystal, by 1.04 eV, which would lower the zero-phonon line by as much. In our tests in GaN, this method's emission peaks were 0.15 to 0.9 eV too low.", "Cl₂, H₂ and O₂ are taken as no richer than at 1000 K and 1 bar, and all else is at 0 K. With the Fermi level less than 2.12 eV above the valence-band top its energy is below zero, so it would form until it had pushed the Fermi level back.", "By this method, the last electron at a charge of −1 is bound hardly more deeply, if at all, than one that traps itself in the perfect crystal, which gains 0.91 eV with its self-interaction avoided. So it may belong or pass to the host, and that charge may not be stable. Only the nearest neighbours are listed, so longer bonds may be left out. HSE06 often makes so wide a gap too narrow, by a few tenths of an eV or, in the widest, by over 2 eV, so levels may lie further from one edge or both than is given, and one just inside the true gap may be missed. The edges' error also passes into the formation energies of charged states, and of those with a shallow or localised carrier."]}, "run_times": {"this_property": ["Our DFT code, r²SCAN single point (24 atoms, 24 k-points): 13 s on 4 vCPUs (AMD EPYC).", "Our DFT code, HSE06 single point with band energies (24 atoms, 12 k-points, bands at 2 k-points): 88 s on 16 vCPUs (AMD EPYC).", "Our DFT code, r²SCAN single point with band energies (24 atoms, 48 k-points, bands at 4 k-points): 22 s on 4 vCPUs (AMD EPYC).", "Our DFT code, r²SCAN DFPT Γ-point phonons, permittivity and Born charges with their ground state (24 atoms, 24 k-points, further k-points of its own for the field's response): 49 s on 16 vCPUs (AMD EPYC).", "pydefect, finite-size charge corrections, 9 runs: 2 s each on 4 vCPUs (AMD EPYC), summing to 18 s.", "Its runs, timed or not, include those on the perfect crystal, and any on an element, but not those behind its hull of competing phases."]}}